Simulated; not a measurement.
{"formula": "Mn2FeO5", "space_group": "Cmcm", "property": "relaxed structure and formation energy", "method": {"name": "r²SCAN+U (U = 1.7 eV on Mn and 2.5 eV on Fe)", "program": "dft", "known_error": "On oxides and halides with a U in our tests, it missed measured formation enthalpies by 0.03 eV per atom and volumes by 1% on average. Its competing phases and elements may have used any of our builds. Put on one zero, their energies agreed within 0.13 meV per atom in nine of ten, but about one magnetic run in fifty ended in another state."}, "notes": ["The hull is built from a list of measured and predicted phases of these elements, in the same method. Most of those were relaxed by a learned potential and then loosely by DFT, which in a few left the potential's cell as it was.", "The energies of the metals with a U, and of O₂, F₂ and Cl₂, each have a shift that is fitted to measured formation enthalpies.", "The states at the Fermi level are averaged over about 0.1 eV.", "A label such as O1 counts that element's sites, in the structure's order.", "The formation energy is relative to Mn's fitted energy, Fe's fitted energy and O₂'s fitted energy.", "Our list of phases has no other structure of this formula, so none was compared.", "r²SCAN+U can choose the wrong magnetic order, or give one to a crystal that really has none."], "caution": "Some of these results are doubtful; see the notes after them.", "values": {"formation_energy_eV_per_atom": -1.797, "energy_above_hull_meV_per_atom": 54, "band_gap_eV": 0.0, "states_at_fermi_level_per_eV_per_atom": 0.13, "unenhanced_sommerfeld_coefficient_mJ_per_K2_per_mol_of_atoms": 0.3, "density_g_per_cm3": 4.63, "volume_Å3_per_atom": 11.02, "magnetic_order": "ferrimagnetic", "kind_of_order_is_decided_in_this_method": true, "net_moment_μB_per_formula_unit": 2.0, "dimensions_of_bonding": 3, "is_polar": false, "nearest_neighbours_Å": {"Mn–O": 1.86, "Fe–O": 1.91}, "neighbours": {"Mn": "6 O at 1.86 to 2.03 Å [MnO₆ octahedron, angles 79 to 103°]", "Fe": "6 O (2 at 1.91, 2 at 2.07 and 2 at 2.13 Å)", "O1": "2 Mn at 2.00 Å and 2 Fe at 2.07 Å", "O2": "2 Mn at 1.86 and 1.88 Å and 1 Fe at 1.91 Å", "O3": "3 Mn (2 at 1.99 and 1 at 2.03 Å) and 1 Fe at 2.13 Å"}, "shortest_distances_of_other_pairs_Å": {"Mn–Mn": 2.87, "Mn–Fe": 3.02, "Fe–Fe": 3.87}, "lowest_mixture_of_other_formulas": [{"formula": "Mn5O8", "space_group": "C2/m", "share_of_atoms": 0.406, "formation_energy_eV_per_atom": -1.976, "structure_is_from": "the Materials Project"}, {"formula": "Fe2O3", "space_group": "R-3c", "share_of_atoms": 0.312, "formation_energy_eV_per_atom": -1.703, "structure_is_from": "the Materials Project"}, {"formula": "MnO2", "space_group": "P4_2/mnm", "share_of_atoms": 0.281, "formation_energy_eV_per_atom": -1.836, "structure_is_from": "the Materials Project"}], "energy_above_that_mixture_meV_per_atom": 54}, "structure": {"cell": {"a": 3.872, "b": 9.525, "c": 9.56}, "sites": [["Mn", "8f", 0, 0.1381, 0.0596], ["Fe", "4c", 0, 0.8005, 0.25], ["O", "4c", 0, 0.2247, 0.25], ["O", "8f", 0, 0.0518, 0.615], ["O", "8f", 0, 0.3149, 0.5587]], "relaxed_in": "r²SCAN+U (U = 1.7 eV on Mn and 2.5 eV on Fe)", "before_relaxation": {"source": "a calculated one from the Open Quantum Materials Database", "space_group": "Cmcm", "cell": {"a": 3.835, "b": 9.66, "c": 9.676}, "sites": [["Mn", "8f", 0, 0.1406, 0.0613], ["Fe", "4c", 0, 0.8042, 0.25], ["O", "4c", 0, 0.2311, 0.25], ["O", "8f", 0, 0.0528, 0.6158], ["O", "8f", 0, 0.3153, 0.565]]}}, "notes_on_the_results": {"notes": ["A learned potential took the relaxation's first steps, and DFT finished it. Its relaxation looked for no distortion of lower symmetry, except any that an order of spins or orbitals brings. A separate calculation of its harmonic phonons, in the same method, gave an imaginary mode. That may mean that the crystal would distort at 0 K, but in a metal or a magnet it can also be only an error of that calculation. These values are for the structure as given.", "Through its 6 O, Mn shares edges with 3 Mn and 3 Fe, and corners with 3 Mn (Mn–O–Mn 131 to 154°) and 1 Fe. Through its 6 O, Fe shares edges with 6 Mn, and corners with 2 Mn and 2 Fe (Fe–O–Fe 139°).", "The relaxed crystal is itself among the listed phases, one from OQMD.", "Occupations of the d shells' natural orbitals, out of 1 for each spin, with U = 2.5 eV on Fe and 1.7 eV on Mn: Mn, majority 0.99 × 3, 0.77, 0.50 and minority 0.27, 0.21, 0.10, 0.09, 0.08; Fe, majority 1.00 × 3, 0.99 × 2 and minority 0.27, 0.22, 0.14, 0.11, 0.10.", "The electrons with a U may settle in several states, and this is the lowest that a search found in this cell.", "Its electrons could fill whole bands, but these overlap the next by at least 1.25 eV.", "The crystal comes out as a metal with its U, which suits insulators: a U favours moments, and an order of charges or orbitals that would open a gap can be missed."]}, "run_times": {"relaxation_and_ground_state": ["The learned potential PET-OMat, first guess at the structure, which DFT may not use (16 atoms): 9 s on 4 vCPUs (Intel Xeon).", "r²SCAN+U single point, 6 runs (16 atoms, spin-polarised): from 10 s (30 k-points, light settings) to 79 s (640 k-points) on 4 vCPUs, summing to 2.5 min.", "r²SCAN+U single point, 25 runs (spin-polarised): from 9 s (16 atoms, 180 k-points, light settings) to 38 s (32 atoms, 320 k-points) on 16 vCPUs, summing to 6.7 min.", "r²SCAN+U search for the lowest filling of the orbitals, 2 runs (16 atoms, 24 k-points, spin-polarised, light settings): 14 to 37 s each on 4 vCPUs (AMD EPYC).", "r²SCAN+U relaxation (16 atoms, 240 k-points, spin-polarised, 6 steps): 70 s on 4 vCPUs (Intel Xeon 6975P-C).", "r²SCAN+U relaxation (16 atoms, 640 k-points, spin-polarised, 5 steps): 5 s on one H100 GPU.", "r²SCAN+U relaxation, 3 runs (spin-polarised): from 28 s (16 atoms, 240 k-points, 6 steps) to 94 s (32 atoms, 320 k-points, 8 steps) on 16 vCPUs (AMD EPYC), summing to 2.6 min.", "r²SCAN+U single point with band energies, 3 runs (16 atoms, 640 k-points, spin-polarised): from 22 s (bands at 11 k-points) to 40 s (bands at 242 k-points) on 16 vCPUs (AMD EPYC), summing to 89 s.", "Together these used 3.2 vCPU-hours and 5 s of an H100."]}}